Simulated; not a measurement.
{"formula": "MgSiAsP", "space_group": "Cc", "property": "core-level shift in X-ray photoemission", "of": {"line": "P 2p", "reference": "CoP, in space group 62"}, "method": {"name": "r²SCAN without spin–orbit coupling, with a core electron taken out of one atom in a supercell of 64 atoms, and the valence electrons relaxed (ΔSCF). Our own script subtracts the reference crystal's result", "program": "VASP 6.6.1, with our DFT code and pydefect 0.10.1 for a charged supercell's images", "known_error": "In our tests on 31 lines of mostly covalent crystals with a gap and no oxygen or halogen, it missed the measured shifts by 0.3 eV on average, usually too high, and by about 0.9 in diamond, AlN and ZnS, while in ionic oxides most shifts were about 1 eV too high."}, "notes": ["The hole leaves the supercell charged. The screening part includes a correction of +0.23 eV for its periodic images, with the electrons' permittivity of 8.1 to 8.5 that our DFT code gives in r²SCAN.", "Counted from the valence band's top, as the known error's measurements of such crystals are too, a shift tells as much of that top as of the atom's charge. Counted from the Fermi level, as most spectra are, the line would lie higher by up to that top's real distance from the conduction band. The top is r²SCAN's, whose error differs between kinds of state, so a small shift between two crystals with unlike tops may be the functional's.", "A positive shift is a higher binding energy than the reference's. The initial-state part is from the level's depth in the ground state, and the screening part is positive where the hole is screened less well than in the reference. Satellites, vibrations and surfaces are left out.", "The level's depth is from the crystal's own cell, and the screening part from two runs of the supercell with the same settings, with the hole and without. There the hole's atom is a species of its own, and the others may have softer PAW files.", "The reference was calculated at its measured structure.", "The remaining notes are on the crystal's structure and ground state.", "The gap in r²SCAN is typically 20 to 30% too narrow, by our tests."], "structure": {"cell": {"a": 8.232, "b": 8.232, "c": 6.594, "beta": 127.78}, "sites": [["Mg", "4a", 0, 0.1317, 0], ["Si", "4a", 0.0118, 0.3802, 0.4996], ["As", "4a", 0.1519, 0.1429, 0.7494], ["P", "4a", 0.1127, 0.3969, 0.2502]], "relaxed_in": "r²SCAN", "starting_structure": "a calculated one from the Open Quantum Materials Database"}, "values": {"binding_energy_from_the_valence_band_top_eV": 127.6, "binding_energy_shift_eV": -1.9, "initial_state_part_eV": -2.58, "screening_part_eV": 0.68, "counted_from": "the valence band's top", "reference_counted_from": "the Fermi level"}, "ground_state": {"method": "r²SCAN", "program": "our DFT code", "energy_above_hull_meV_per_atom": 2, "magnetic_order": "none"}, "run_times": {"this_property": ["Our DFT code, r²SCAN DFPT permittivity and Born charges with their ground state (8 atoms, 5×5×5 k-mesh, further k-points of its own for the field's response): 34 s on 16 vCPUs (AMD EPYC).", "pydefect, image-charge correction: 2 s on 4 vCPUs (AMD EPYC).", "Its runs, timed or not, include those on its reference."]}}